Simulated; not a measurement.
{"title": "H* + H* → H₂(g), at neighbouring atoms of two dimers in one row (Si–H and Si–H) on H-covered Ge(001)-2×1, with its top layer of Si", "sort": "recombinative desorption", "process": "epitaxy on Ge from the vapour, or its doping, pretreatment or contamination", "equation": "H* + H* → H₂(g)", "surface": "H-covered Ge(001)-2×1, with its top layer of Si: rows of dimers, eight to a cell. Each dangling bond bears H. The site is neighbouring atoms of two dimers in one row (Si and Si), which each bear H. In the equation, * marks a group on the surface.", "series": [{"series": "recombinative desorption, as the top layers change (reaction: H* + H* → H₂(g); crystal: Ge; face: (001)-2×1; cover of the other sites: H; site: neighbouring atoms of two dimers in one row)", "what_changes": "the top layers", "here": "with its top layer of Si, at neighbouring atoms of two dimers in one row (Si–H and Si–H)"}, {"series": "recombinative desorption, as the site changes (reaction: H* + H* → H₂(g); crystal: Ge; face: (001)-2×1; cover of the other sites: H; top layers: with its top layer of Si)", "what_changes": "the site", "here": "at neighbouring atoms of two dimers in one row (Si–H and Si–H)"}, {"series": "recombinative desorption, as the cover of the other sites changes (reaction: H* + H* → H₂(g); crystal: Ge; face: (001)-2×1; top layers: with its top layer of Si; at neighbouring atoms of two dimers in one row (Si–H and Si–H))", "what_changes": "the cover of the other sites", "here": "H"}, {"series": "recombinative desorption, as the reaction changes (crystal: Ge; face: (001)-2×1; cover of the other sites: H; site: neighbouring atoms of two dimers in one row; top layers: with its top layer of Si)", "what_changes": "the reaction", "here": "H* + H* → H₂(g), at neighbouring atoms of two dimers in one row (Si–H and Si–H)"}], "method": {"slab": "The slab has 7 atomic layers, and was built at the bulk's r²SCAN+rVV10 lattice constants. Its lowest two layers are held, as is the underside's ending of H. The top's reconstruction and cover were chosen, and weren't tested against others. For this record DFT relaxed all but the 64 held atoms of the slab's 160 (Ge₉₆Si₁₆H₄₈), in a periodic cell of 16.00 by 16.00 Å at 90° (2.56 nm²) that is 25 Å high.", "dft": "Plane-wave PAW DFT in our DFT code, with a cutoff of 510 eV (around which the plane waves fade out), the single k-point (0.25, 0.25), Gaussian smearing of 0.02 eV and a dipole correction. Each gas is one molecule in a box, at the same cutoff. Structures were converged on r²SCAN+rVV10's own forces, to 0.03 eV/Å unless a doubt says otherwise, by our optimiser, in which a learned potential only chooses the next point. Each energy is then a single point with a search for lower electronic states, magnetic ones included. The values in HSE06-D3(BJ), rev-vdW-DF2 and RPBE are such single points on r²SCAN+rVV10's structures, and not those methods' own minima or saddles. RPBE has no dispersion term, so can put a state that dispersion binds, as it does a large adsorbed molecule, far too high.", "search": "Paths were searched with the potential PET-MAD (PET-MAD-S 1.6, learned from r²SCAN without spin), with D3(BJ) added. From 1 choice of reacting atoms it relaxed 95 poses with the bonds half made, tried to climb from 1 of them to saddles, and drove the bonds from 10 other starts, and found 11 paths, repeats included. One of the lowest paths was then tried in DFT. Each saddle has a negative curvature in DFT, and was followed down on both sides. A lower path, or another reaction altogether, may exist.", "zero_point_terms": "They are harmonic, from the vibrations of 11 atoms at and around the reacting bonds, with all the others held. Each is for r²SCAN+rVV10's own states, and needn't suit a method whose value is between others."}, "known_errors": ["This sort of step missed our check against measurements. Against 6 measured barriers to the desorption of H₂ from Si, Ge and diamond, and of HCl and HBr from Ge, with zero-point terms added and the lowest of our mechanisms for each, r²SCAN+rVV10 was off by 0.33 eV on average (15% of their mean size), and too high in 4. On the same structures the error was 0.34 eV (15%) in HSE06-D3(BJ), 0.43 eV (19%) in rev-vdW-DF2, 0.49 eV (21%) in RPBE. Of 8 differences over 0.3 eV between those cases, r²SCAN+rVV10 had the right sign in 8, and was off by 0.63 eV (39%) on average. Most of the references rest on desorption peaks with an assumed prefactor, and are uncertain by about 15%. The largest misses, on diamond, are each for one mechanism. ", "In 94 random steps of this kind, a second search with two to four times the tries found a path more than 0.1 eV lower, or one with no barrier, in 6, where barriers averaged 1.0 eV. Six slower ones hadn't ended, and neither search can find a mechanism that wasn't among its routes.", "On our structures, mostly of non-metals, VASP's single points repeated 133 of r²SCAN+rVV10's barriers to 0.008 eV on average (1% of their mean size), and 159 reaction energies to 0.012 eV (1%). A finer k-mesh moved such values by under 0.01 eV on average (under 1%), and by 0.17 eV at most.", "Energies are electronic ones, extrapolated to no smearing, with no zero-point, thermal or entropy terms and no spin–orbit coupling. They hold for this slab and coverage, and the slab's size wasn't varied for this case."], "reacting_bonds": {"site_and_mechanism": "the two groups join and leave", "bonds_to_form": ["H159–H160"], "bonds_to_break": ["Si11–H159", "Si15–H160"]}, "outcome": "One saddle was found on the path.", "values": [{"quantity": "barrier", "definition": "The energy of the saddle less that of the surface before the step.", "eV": {"r²SCAN+rVV10": 2.35, "HSE06-D3(BJ)": 2.34, "rev-vdW-DF2": 2.06, "RPBE": 2.11}, "agreement": "The slab's 3 methods with dispersion span 0.29 eV, or 12% of r²SCAN+rVV10's value.", "zero_point_term_to_add_eV": {"r²SCAN+rVV10": -0.1}}, {"quantity": "reverse barrier", "definition": "The energy of the saddle less that of the path's end.", "eV": {"r²SCAN+rVV10": 0.11, "HSE06-D3(BJ)": 0.1, "rev-vdW-DF2": -0.05, "RPBE": 0.03}, "agreement": "The slab's 3 methods with dispersion disagree on the sign, and span 0.16 eV, or 145% of r²SCAN+rVV10's value.", "zero_point_term_to_add_eV": {"r²SCAN+rVV10": 0.01}}, {"quantity": "largest rise", "definition": "Each method's own largest rise from one state to a later one, between the reactants and the products, among the states that it calculated. In r²SCAN+rVV10 it's from the surface before the step to the saddle.", "eV": {"r²SCAN+rVV10": 2.35, "HSE06-D3(BJ)": 2.34, "rev-vdW-DF2": 2.17, "RPBE": 2.11}, "agreement": "The slab's 3 methods with dispersion span 0.18 eV, or 8% of r²SCAN+rVV10's value.", "zero_point_term_to_add_eV": {"r²SCAN+rVV10": -0.1}}, {"quantity": "reaction energy", "definition": "The energy of the products apart less that of the surface before the step. It's negative where the step releases energy. The surface after is the lowest of 3 relaxed forms.", "eV": {"r²SCAN+rVV10": 2.28, "HSE06-D3(BJ)": 2.31, "rev-vdW-DF2": 2.17, "RPBE": 2.04}, "agreement": "The slab's 3 methods with dispersion agree on the sign, and span 0.14 eV, or 6% of r²SCAN+rVV10's value. RPBE, without dispersion, has the same sign as r²SCAN+rVV10.", "zero_point_term_to_add_eV": {"r²SCAN+rVV10": -0.15}}, {"quantity": "reaction energy before anything leaves", "definition": "The energy of the path's end less that of the surface before the step.", "eV": {"r²SCAN+rVV10": 2.24, "HSE06-D3(BJ)": 2.23, "rev-vdW-DF2": 2.11, "RPBE": 2.08}, "agreement": "The slab's 3 methods with dispersion agree on the sign, and span 0.13 eV, or 6% of r²SCAN+rVV10's value. RPBE, without dispersion, has the same sign as r²SCAN+rVV10.", "zero_point_term_to_add_eV": {"r²SCAN+rVV10": -0.11}}, {"quantity": "desorption energy of what leaves", "definition": "The energy of the products apart less that of the path's end. It includes the surface's relaxation afterwards, and no barrier to it was searched for.", "eV": {"r²SCAN+rVV10": 0.04, "HSE06-D3(BJ)": 0.08, "rev-vdW-DF2": 0.06, "RPBE": -0.04}, "agreement": "The slab's 3 methods with dispersion agree on the sign, and span 0.04 eV. RPBE, without dispersion, has the opposite sign to r²SCAN+rVV10.", "zero_point_term_to_add_eV": {"r²SCAN+rVV10": -0.04}}], "rate_constants": {"about": "log₁₀ of rates in s⁻¹ over one saddle at one site, by harmonic transition-state theory. Each takes its method's energies, and r²SCAN+rVV10's quantum vibrations of the atoms that the zero-point terms cover, with those under 50 cm⁻¹ raised to that. The spread is that of the methods with dispersion. It isn't the whole error, since tunnelling, other paths, anharmonic motion and the other atoms' entropy are left out. None is given where a barrier is too low for the theory, or from a molecule that the method binds by under 3kT. They haven't been checked against measurements, and aren't rates of growth or etching.", "tables": [{"of": "From the surface before the step over the saddle.", "rates": [{"celsius": 300, "log10_per_second": {"r²SCAN+rVV10": -6.3, "HSE06-D3(BJ)": -6.2, "rev-vdW-DF2": -3.7, "RPBE": -4.2}, "spread_in_decades": 2.6}, {"celsius": 400, "log10_per_second": {"r²SCAN+rVV10": -3.3, "HSE06-D3(BJ)": -3.2, "rev-vdW-DF2": -1.1, "RPBE": -1.5}, "spread_in_decades": 2.2}, {"celsius": 500, "log10_per_second": {"r²SCAN+rVV10": -1.0, "HSE06-D3(BJ)": -1.0, "rev-vdW-DF2": 0.9, "RPBE": 0.5}, "spread_in_decades": 1.9}]}]}, "states": {"about": "All of these are r²SCAN+rVV10's, unless a key names another method. An atom's number is its place in the cell, and a bonded neighbour is any atom within about 1.3 times the sum of the covalent radii, which at a saddle can be a mere contact. Energies count from the surface before the step, with any arriving gas far away. An imaginary wavenumber is from DFT's curvature along a direction that the optimiser's model gave, so its size is a lower limit. Stiff vibrations are the harmonic ones above 1300 cm⁻¹, of the atoms around the reacting bonds alone. Bader's charges are left out where their basins were doubtful, and on a slab with covalent bonds between like atoms, where their signs can mislead. Löwdin's are on another scale, and are too positive by the electrons that their orbitals miss, as their mean shows. Atoms' moments are Hirshfeld's. A slab's gap and edges are those of the whole thin slab at its k-points, surface states and underside included, so they aren't the material's own. Those points omit Γ, so they can overstate even the slab's gap, and serve only to compare states. Where a molecule has no bound empty level, its LUMO is a state of its box. The dipole is the whole cell's, and is positive where its positive end is on top.", "in_order": [{"state": "the surface before the step", "is": "a minimum", "energy_eV": 0.0, "lengths_Å": {"H159–H160": 4.0, "Si11–H159": 1.49, "Si15–H160": 1.49}, "stiff_vibrations_per_cm": [2150, 2151, 2156, 2159], "bonded_neighbours_Å": {"Si11": "H159 1.49, Si12 2.41, Ge23 2.42, Ge27 2.42", "Si15": "H160 1.49, Si16 2.41, Ge31 2.42, Ge27 2.42", "H159": "Si11 1.49", "H160": "Si15 1.49"}, "loewdin_charges_e": {"Si11": 0.19, "Si15": 0.19, "H159": -0.04, "H160": -0.04, "mean of all atoms": 0.03}, "gap_eV": {"r²SCAN+rVV10": 1.62, "HSE06-D3(BJ)": 2.03}, "band_edges_from_the_vacuum_eV": {"r²SCAN+rVV10": {"highest_filled": -5.11, "lowest_empty": -3.49}, "HSE06-D3(BJ)": {"highest_filled": -5.3, "lowest_empty": -3.27}}, "dipole_e_Å": 0.2}, {"state": "the path's start", "is": "a minimum", "energy_eV": 0.0, "lengths_Å": {"H159–H160": 4.0, "Si11–H159": 1.49, "Si15–H160": 1.49}}, {"state": "the saddle", "is": "a saddle", "energy_eV": 2.35, "lengths_Å": {"H159–H160": 0.82, "Si11–H159": 2.23, "Si15–H160": 2.22}, "angles_deg": {"Si11–H159–H160": 133, "Si15–H160–H159": 133}, "imaginary_wavenumber_per_cm": 365, "stiff_vibrations_per_cm": [2150, 2153, 2874], "bonded_neighbours_Å": {"Si11": "Ge27 2.39, Ge23 2.44, Si12 2.41", "Si15": "Ge27 2.39, Ge31 2.44, Si16 2.41", "H159": "H160 0.82", "H160": "H159 0.82"}, "loewdin_charges_e": {"Si11": 0.05, "Si15": 0.05, "H159": 0.01, "H160": 0.01, "mean of all atoms": 0.03}, "moments_muB": {"cell": 0.0, "Si15": 0.24, "Si11": -0.24}, "gap_eV": {"r²SCAN+rVV10": 1.14, "HSE06-D3(BJ)": 1.48}, "dipole_e_Å": 0.12}, {"state": "the path's end", "is": "a minimum", "energy_eV": 2.24, "lengths_Å": {"H159–H160": 0.75, "Si11–H159": 3.08, "Si15–H160": 3.07}, "stiff_vibrations_per_cm": [2152, 2154, 4329], "bonded_neighbours_Å": {"Si11": "Si12 2.40, Ge23 2.41, Ge27 2.41", "Si15": "Si16 2.40, Ge31 2.41, Ge27 2.41", "H159": "H160 0.75", "H160": "H159 0.75"}, "loewdin_charges_e": {"Si11": 0.06, "Si15": 0.06, "H159": 0.03, "H160": 0.03, "mean of all atoms": 0.03}, "moments_muB": {"cell": 0.0, "Si11": -0.56, "Si15": 0.55}, "gap_eV": {"r²SCAN+rVV10": 1.18, "HSE06-D3(BJ)": 1.47}, "dipole_e_Å": 0.15}, {"state": "the surface after the step", "is": "a minimum", "stiff_vibrations_per_cm": [2152, 2154], "bonded_neighbours_Å": {"Si11": "Si12 2.40, Ge23 2.41, Ge27 2.41", "Si15": "Si16 2.40, Ge31 2.41, Ge27 2.41"}, "loewdin_charges_e": {"Si11": 0.06, "Si15": 0.06, "mean of all atoms": 0.03}, "moments_muB": {"cell": 0.0, "Si15": 0.58, "Si11": -0.58}, "gap_eV": {"r²SCAN+rVV10": 1.15, "HSE06-D3(BJ)": 1.44}, "band_edges_from_the_vacuum_eV": {"r²SCAN+rVV10": {"highest_filled": -5.0, "lowest_empty": -3.85}, "HSE06-D3(BJ)": {"highest_filled": -5.16, "lowest_empty": -3.72}}, "dipole_e_Å": 0.15}, {"state": "the leaving gas", "is": "a molecule of H₂", "lengths_Å": {"H159–H160": 0.74}, "stiff_vibrations_per_cm": [4431], "bonded_neighbours_Å": {"H159": "H160 0.74", "H160": "H159 0.74"}, "loewdin_charges_e": {"H159": 0.04, "H160": 0.04, "mean of all atoms": 0.04}, "homo_lumo_gap_eV": {"r²SCAN+rVV10": 10.91, "HSE06-D3(BJ)": 11.49}}]}, "structures": {"about": "Positions in Å of the reacting groups and the atoms that hold them, with the vacuum along +z. The slab is periodic in its plane, so two bonded atoms may be printed a cell apart. The minima and saddles are r²SCAN+rVV10's.", "the path's start": "Si11 8.80 8.00 15.27; Si12 11.21 8.00 15.27; Si15 8.80 12.00 15.27; Si16 11.21 12.00 15.27; Ge23 8.13 6.00 14.08; Ge27 8.13 10.00 14.08; Ge31 8.13 14.00 14.08; H159 8.30 8.00 16.68; H160 8.30 12.00 16.68", "the saddle": "Si11 8.79 8.09 15.25; Si12 11.20 8.02 15.26; Si15 8.79 11.92 15.25; Si16 11.21 11.98 15.26; Ge23 8.13 6.02 14.13; Ge27 8.13 10.00 13.98; Ge31 8.13 13.98 14.13; H159 8.64 9.60 16.89; H160 8.64 10.42 16.88", "the path's end": "Si11 8.80 7.99 15.24; Si12 11.21 8.00 15.27; Si15 8.80 12.01 15.24; Si16 11.21 12.01 15.27; Ge23 8.13 5.99 14.07; Ge27 8.11 10.00 14.10; Ge31 8.13 14.01 14.07; H159 9.28 9.64 17.80; H160 9.28 10.39 17.80"}, "run_times": ["relaxations with the learned potential PET-MAD and D3(BJ) (160 atoms): 40 s on 8 vCPUs (AMD EPYC).", "search for the step's paths with the learned potential PET-MAD and D3(BJ) (160 atoms): 685 s on 16 vCPUs (Intel Xeon).", "r²SCAN+rVV10 relaxation in our DFT code, with the learned potential PET-MAD choosing the steps, 4 runs (158 to 160 atoms): 200 to 500 s each on 16 vCPUs (AMD EPYC, Intel Xeon).", "r²SCAN+rVV10 single point in our DFT code, with a search for lower electronic states, 8 runs (158 to 160 atoms): 276 to 1,656 s each on 16 vCPUs (AMD EPYC, Intel Xeon, Intel Xeon 6975P-C).", "r²SCAN+rVV10 search for saddles and their ends in our DFT code, with the learned potential PET-MAD choosing the steps (160 atoms): 2,804 s on 16 vCPUs (AMD EPYC).", "r²SCAN+rVV10 relaxation of a molecule in our DFT code, with the learned potential PET-MAD choosing the steps (2 atoms): 11 s on 8 vCPUs (AMD EPYC).", "r²SCAN+rVV10 single point of a molecule in our DFT code, with a search for lower electronic states (2 atoms): 14 s on 8 vCPUs (AMD EPYC).", "rev-vdW-DF2 single point of a molecule in our DFT code, with a search for lower electronic states (2 atoms): 13 s on 8 vCPUs (Intel Xeon).", "RPBE single point of a molecule in our DFT code, with a search for lower electronic states (2 atoms): 11 s on 8 vCPUs (Intel Xeon).", "HSE06-D3(BJ) single point of a molecule in our DFT code, with a search for lower electronic states (2 atoms): 14 s on 8 vCPUs (Intel Xeon).", "rev-vdW-DF2 single point in our DFT code, with a search for lower electronic states (160 atoms): 179 s on 16 vCPUs (Intel Xeon).", "RPBE single point in our DFT code, with a search for lower electronic states (160 atoms): 176 s on 16 vCPUs (AMD EPYC).", "a run of our DFT code that needed more memory (160 atoms): 999 s on 16 vCPUs (Intel Xeon).", "HSE06-D3(BJ) single point in our DFT code, with a search for lower electronic states (160 atoms): 34 s on one H100.", "rev-vdW-DF2 single points on 3 structures in our DFT code, with a search for lower electronic states (160 atoms): 1,328 s on 16 vCPUs (Intel Xeon).", "RPBE single points on 3 structures in our DFT code, with a search for lower electronic states (160 atoms): 845 s on 16 vCPUs (AMD EPYC).", "HSE06-D3(BJ) single points on 3 structures in our DFT code, with a search for lower electronic states (160 atoms): 124 s on one H100.", "r²SCAN+rVV10 force constants by finite differences in our DFT code, 4 runs (158 to 160 atoms): 3,103 to 27,898 s each on 16 vCPUs (AMD EPYC 9755, Intel Xeon).", "r²SCAN+rVV10 force constants by finite differences in our DFT code (2 atoms): 35 s on 8 vCPUs (Intel Xeon)."]}